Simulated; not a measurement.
{"formula": "MgMn2WO6", "space_group": "P2_1/c", "property": "electric field gradients and quadrupole couplings", "method": {"name": "r²SCAN+U (U = 1.7 eV on Mn and 3 eV on W)", "program": "dft", "known_error": "In our tests on 74 crystals, none a known magnet or with a U, 83 quadrupole couplings lay typically 10% from the measured ones, but small ones can be far off, and in four salts with nearly degenerate d orbitals Fe's Mössbauer splittings were mostly 1.6 to 3 times too large."}, "notes": ["The gradients are for atoms at rest. Vzz is the tensor's principal value of largest size. A coupling is the size of eQVzz/h, for the isotope's tabulated quadrupole moment Q (Stone, IAEA, INDC(NDS)-0833, 2021). A site's number counts its element's sites in the structure's order.", "Spin–orbit coupling is left out, which can move the gradients at and beside W. In our tests it moved some heavy elements' by next to nothing, and Bi's in Bi₂Se₃ by over half.", "We haven't compared a gradient at W with measurement, so the known error doesn't cover it.", "The gradients are those of the magnetic state, whose order, uneven filling of the orbitals or slight distortion can give a site a gradient or an asymmetry that the structure's symmetry forbids. Where it makes a site's atoms differ, the largest is given. An NQR line leaves out the hyperfine field of that order, which would split it.", "The remaining notes are on the crystal's structure and ground state.", "In our tests on oxides of divalent Mn or Ni, the gap in r²SCAN with a U was mostly too narrow, by up to 1.8 eV.", "With spin–orbit coupling a gap in r²SCAN+U is usually too narrow, so it needn't be nearer the real one than the gap without.", "r²SCAN+U can choose the wrong magnetic order, or give one to a crystal that really has none."], "caution": "Some of these results are doubtful; see the notes after them.", "values": {"sites": {"Mg": {"Vzz_1e21_V_per_m2": -0.72, "asymmetry": 1.0, "isotope": "25Mg", "quadrupole_coupling_size_MHz": 3.47, "highest_NQR_line_MHz": 0.919}, "Mn": {"Vzz_1e21_V_per_m2": -3.74, "asymmetry": 0.29, "Vzz_axis": "at 39° to its shortest bond (to O)", "isotope": "55Mn", "quadrupole_coupling_size_MHz": 29.9, "highest_NQR_line_MHz": 8.82}, "W": {"Vzz_1e21_V_per_m2": 9.26, "asymmetry": 0.48}, "O1": {"Vzz_1e21_V_per_m2": -2.0, "asymmetry": 0.41, "isotope": "17O", "quadrupole_coupling_size_MHz": 1.24, "highest_NQR_line_MHz": 0.36}, "O2": {"Vzz_1e21_V_per_m2": -0.59, "asymmetry": 0.34, "isotope": "17O", "quadrupole_coupling_size_MHz": 0.363, "highest_NQR_line_MHz": 0.107}, "O3": {"Vzz_1e21_V_per_m2": 1.13, "asymmetry": 0.44, "isotope": "17O", "quadrupole_coupling_size_MHz": 0.701, "highest_NQR_line_MHz": 0.203}}}, "structure": {"cell": {"a": 5.212, "b": 5.395, "c": 9.237, "beta": 124.37}, "sites": [["Mg", "2a", 0, 0, 0], ["Mn", "4e", 0.2578, 0.0499, 0.7472], ["W", "2d", 0.5, 0, 0.5], ["O", "4e", 0.1433, 0.0559, 0.2618], ["O", "4e", 0.2521, 0.6816, 0.0563], ["O", "4e", 0.3963, 0.2011, 0.0692]], "relaxed_in": "r²SCAN+U (U = 1.7 eV on Mn and 3 eV on W)", "starting_structure": "a calculated one from the Open Quantum Materials Database"}, "ground_state": {"method": "r²SCAN+U", "program": "dft", "energy_above_hull_meV_per_atom": 22, "magnetic_order": "antiferromagnetic"}, "notes_on_the_results": {"notes": ["By Löwdin's projections, Mn's d orbitals hold 5.23 electrons, and dxy + dx²−y² − (dxz + dyz)/2 − dz² is −0.02, with z along the axis of Vzz. These counts move charge from anions to cations, so they compare only between sites with like neighbours, and to about 0.03 electron. A positive imbalance makes Vzz more positive, but uneven p orbitals, which aren't counted, often outweigh it.", "Where the asymmetry is near 1, Vzz's sign and axis say little."]}, "run_times": {"this_property": ["r²SCAN+U single point with electric field gradients (20 atoms, 200 k-points, spin-polarised): 43 s on 16 vCPUs (AMD EPYC).", "r²SCAN+U single point (20 atoms, 200 k-points, spin-polarised): 64 s on 16 vCPUs (AMD EPYC).", "Together these used 29 vCPU-minutes."]}}